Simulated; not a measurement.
{"formula": "Ca2TeAt2", "space_group": "P-3m1", "property": "refractive index and optical absorption", "method": {"name": "r²SCAN with spin–orbit coupling, by independent particles, with the shift that would give HSE06's gap without the coupling, and without excitons, local fields or phonons", "program": "dft", "known_error": "In our tests it missed 15 measured gaps of compounds of Tl, Pb or Bi by 0.4 eV on average, mostly too low, and eight refractive indices were 4% too high."}, "notes": ["Each transition is smeared by 0.1 eV, which limits how well an onset is placed.", "Local fields would lower the index and the absorption most for light polarised perpendicular to its layers. In our tests on four layered semiconductors, that index less the one within the layers was 0.2 to 0.6 too high, so a large birefringence may be half the real one, and a small one many times too small or of the wrong sign.", "The remaining notes are on the crystal's structure and ground state.", "Nearly all the compounds of At from which the hull is built are copies of like elements' compounds, so a missing competing phase is likelier than usual.", "Spin–orbit coupling, left out unless a result names it, is strong in At. In our r²SCAN tests it raised four astatides' formation energies by 0.2 eV per At atom, lowered KAtF₄'s by as much, and narrowed the astatides' gaps by up to 0.9 eV.", "The gap in r²SCAN+rVV10 is typically 20 to 30% too narrow, by our tests.", "With spin–orbit coupling a gap in r²SCAN+rVV10 is usually too narrow, so it needn't be nearer the real one than the gap without."], "caution": "Some of these results are doubtful; see the notes after them.", "values": {"refractive_index_at_long_wavelengths": 2.25, "electronic_permittivity": 5.05, "refractive_index_at_589_nm": 2.4, "refractive_index_at_589_nm_by_polarisation": {"across c": 2.4, "along c": 2.38}, "birefringence_at_long_wavelengths": 0.012, "birefringence_at_589_nm": 0.019, "abbe_number": null, "onset_of_direct_absorption_at_1_per_μm_eV": 3.29, "onset_above_band_gap_eV": 0.78, "onset_of_direct_absorption_at_10_per_μm_eV": 3.46, "direct_absorption_at_589_nm_per_μm": 0, "efficiency_of_an_ideal_solar_cell_0.5_μm_thick_by_direct_absorption_percent": 1.6}, "structure": {"cell": {"a": 4.516, "c": 10.926}, "sites": [["Ca", "2d", "1/3", "2/3", 0.1671], ["Te", "1a", 0, 0, 0], ["At", "2d", "1/3", "2/3", 0.6603]], "relaxed_in": "r²SCAN+rVV10", "starting_structure": "a guess, made by putting other elements into another crystal's structure, with its cell estimated from like compounds, by learned potentials and a fit to DFT's volumes"}, "ground_state": {"method": "r²SCAN+rVV10", "program": "dft", "energy_above_hull_meV_per_atom": 2, "magnetic_order": "none"}, "notes_on_the_results": {"notes": ["Every transition is moved up by 0.26 eV, which without the coupling would make the least direct gap 3.88 eV, as in HSE06. The coupling narrows r²SCAN's least direct gap by 0.59 eV, to 3.03 eV, which the shift makes 3.29 eV. It narrows r²SCAN's band gap by 0.68 eV, and the same change turns the 3.20 eV in HSE06 into 2.52 eV.", "The polarisations' onsets lie close together: their spread, from where one reaches 1 per μm to where all do, is 0.01 eV.", "Up to 10 eV, the mean ε₂, smoothed by 0.1 eV, has peaks of 7.5 at 6.1 eV and 3.5 at 9.0 eV.", "The mean index rises by 0.1325 from 656 to 486 nm, for an Abbe number of 10.5, which doesn't count, since with phonons the crystal would absorb some of that light across its indirect gap.", "Sunlight (AM1.5G) offers 6.0 mA/cm² above the band gap of 2.52 eV, of which a film 500 nm thick on a mirror, with no reflection at its front, absorbs 0.8 by direct transitions. With only the radiative loss of a perfect absorber with that gap, a film's efficiency would be 1.6%. With so indirect a gap a real film also absorbs with a phonon's help, as silicon does, and could be far more efficient.", "Without the coupling, by the same functional and shift, absorption would reach 1 per μm at 3.88 eV, which is 0.68 eV above its band gap of 3.20 eV; the index at 589 nm would be 2.33; the Abbe number would be 13.3; a film's efficiency would be 0.1%.", "The remaining notes are on the crystal's structure and ground state.", "The crystal's relaxation began in space group C2/m with 5 atoms in the primitive cell, and ended within 0.03 Å of the higher symmetry of space group P-3m1."]}, "run_times": {"this_property": ["r²SCAN single point, 2 runs (5 atoms): 9 s (50 k-points) and 21 s (192 k-points) on 4 vCPUs (Intel Xeon).", "r²SCAN single point with band energies, 3 runs (5 atoms, 50 k-points): from 10 s (bands at 26 k-points) to 26 s (bands at 104 k-points) on 4 vCPUs (Intel Xeon), summing to 52 s.", "HSE06 single point with band energies (5 atoms, 50 k-points, bands at 6 k-points): 39 s on 16 vCPUs (Intel Xeon).", "r²SCAN+SOC single point with band energies (5 atoms, 50 k-points, with a search for the band edges over many further k-points): 3.4 min on 16 vCPUs (Intel Xeon).", "r²SCAN+SOC single point with independent-particle optics (5 atoms, 108 k-points, 2,916-point k-mesh for the optics, 86 empty bands): 24 min on 32 vCPUs (Intel Xeon).", "r²SCAN single point with independent-particle optics (5 atoms, 108 k-points, 2,916-point k-mesh for the optics, 43 empty bands): 78 s on 16 vCPUs (AMD EPYC).", "r²SCAN single point with independent-particle optics (5 atoms, 96 k-points, 43 empty bands, k·p interpolation between the k-points): 8.0 min on 4 vCPUs (Intel Xeon).", "Together these used 15 vCPU-hours."]}}